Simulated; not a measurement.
{"formula": "C6H8Cl2N4", "space_group": "C2/c", "property": "refractive index and optical absorption", "method": {"name": "r²SCAN+rVV10 by independent particles, moved to HSE06's gap, without excitons, local fields, phonons or spin–orbit coupling", "program": "dft", "known_error": "In our tests on three crystals of molecules or rare-gas atoms the refractive index was 6 to 9% too high, partly because their relaxed cells are denser than the measured ones."}, "notes": ["Local fields, which are strong in a molecule or a molecular ion, would lower the index most along its bonds, and can halve the birefringence.", "The onsets rest on HSE06's gap, which is too narrow in such crystals, and leave out excitons, which lower a real edge and so take back much of that error, or reverse it. In our two tests, that gap lay 0.3 and 0.4 eV above the measured edge of absorption.", "Coordinates of k are in the reciprocal axes of the conventional cell.", "The remaining notes are on the crystal's structure and ground state.", "In a crystal of molecules, the gap in r²SCAN+rVV10 was typically 35 to 45% narrower than by G₀W₀ in our tests."], "structure": {"cell": {"a": 12.875, "b": 10.919, "c": 6.598, "beta": 111.3}, "sites": [["C", "4e", 0, 0.0682, 0.25], ["C", "4e", 0, 0.2008, 0.25], ["C", "8f", 0.083, 0.2784, 0.2341], ["C", "8f", 0.0919, 0.0095, 0.7944], ["H", "8f", 0.0921, 0.4759, 0.2462], ["H", "8f", 0.099, 0.2077, 0.7917], ["H", "8f", 0.1623, 0.2579, 0.2199], ["H", "8f", 0.1794, 0.0104, 0.3357], ["N", "8f", 0.0493, 0.3932, 0.2382], ["N", "8f", 0.0554, 0.1248, 0.7777], ["Cl", "8f", 0.1747, 0.3676, 0.7942]], "relaxed_in": "r²SCAN+rVV10", "starting_structure": "a measured one from the Crystallography Open Database"}, "values": {"refractive_index_at_long_wavelengths": 1.74, "electronic_permittivity": 3.03, "refractive_index_at_589_nm": 1.78, "refractive_index_at_589_nm_by_polarisation": {"nearly perpendicular to the ab plane": 1.55, "at 4° from a": 1.82, "along b": 1.93}, "birefringence_at_long_wavelengths": 0.354, "birefringence_at_589_nm": 0.386, "abbe_number": 31, "onset_of_direct_absorption_at_1_per_μm_eV": 4.8, "onset_above_band_gap_eV": 0.15, "onset_of_direct_absorption_at_10_per_μm_eV": 5.31, "direct_absorption_at_589_nm_per_μm": 0, "efficiency_of_an_ideal_solar_cell_0.5_μm_thick_by_direct_absorption_percent": 0.0}, "ground_state": {"method": "r²SCAN+rVV10", "program": "dft", "energy_above_hull_meV_per_atom": 251, "magnetic_order": "none"}, "notes_on_the_results": {"notes": ["Every transition is moved up by 0.85 eV, which makes the least direct gap 4.66 eV, as in HSE06. That is also its band gap.", "The transition across r²SCAN+rVV10's least direct gap, at the zone-boundary point k = (1, 0, 0), is forbidden or nearly so: its Kane energy 2|p|²/m is under 0.01 eV. The first transition at that point whose mean Kane energy is 1 eV or more lies 0.82 eV higher.", "Some polarisation reaches 1 per μm at 4.78 eV, and each has done so by 5.05 eV. But they don't all reach it at once until 5.40 eV.", "Up to 12 eV, the mean ε₂, smoothed by 0.1 eV, has 5 peaks, of which the lowest in energy and the most prominent are 4.3 at 5.6 eV, 2.8 at 6.6 eV, 2.5 at 7.7 eV and 2.4 at 8.9 eV.", "The remaining notes are on the crystal's structure and ground state.", "Its volume ends 5% smaller than in the measured structure from which it began. The calculation leaves out thermal and zero-point expansion.", "Another structure of this formula, a measured one (COD 2005472) in space group C2/m, made of separate Cl and C₆H₈N₄ groups whose atoms are bonded differently, lies 67 meV per atom below the crystal."]}, "run_times": {"this_property": ["HSE06 single point with band energies (40 atoms, 12 k-points, bands at 4 k-points): 26 s on 16 vCPUs (Intel Xeon).", "r²SCAN+rVV10 single point with independent-particle optics (40 atoms, 45 k-points, 168 bands, k·p interpolation between the k-points): 42 s on 16 vCPUs (Intel Xeon).", "r²SCAN+rVV10 single point with independent-particle optics (40 atoms, 45 k-points, 1 k-point for the optics, 63 empty bands): 25 s on 16 vCPUs (Intel Xeon).", "Together these used 25 vCPU-minutes."]}}